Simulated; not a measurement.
{"formula": "Rb3U2TiSe6", "space_group": "C2/m", "property": "band gap", "method": {"name": "HSE06, without phonons or spin–orbit coupling", "program": "dft", "known_error": "We have no test on such magnets, and in our tests on four magnetic dioxides of actinides HSE06 missed the measured gap by 0.3 eV on average."}, "notes": ["The least direct gap is taken within one spin.", "HSE06 can hold up moments and open a false gap in a compound that is really a metal, as many with one d electron or a mixed valence are.", "HSE06 with spin–orbit coupling isn't set up here for magnets.", "Spin–orbit coupling, which is left out, splits a partly filled f shell, and may change this gap markedly.", "Coordinates of k are in the reciprocal axes of the conventional cell.", "The remaining notes are on the crystal's structure and ground state.", "A partly filled 5f shell has several states in r²SCAN, and a calculation can end in one that is up to 0.1 eV per atom above the lowest, with another gap and another ranking of the magnetic orders.", "The ground state's moments on uranium are the spins alone, without the orbital moments that spin–orbit coupling brings. The real moments on uranium, and their order, may be quite different, or they may vanish.", "r²SCAN puts the filled 5f levels of uranium too high and the empty ones too low, which can close a gap, and then makes its magnetic order unreliable.", "Without a U, r²SCAN+rVV10 can turn an insulating sulfide or selenide with moments into a metal, as r²SCAN did GaV₄S₈ in our tests, though most such metals had no gap in HSE06 either.", "r²SCAN+rVV10 can give a metal moments that are too large, or that the real one lacks, and can choose the wrong order."], "caution": "The crystal's structure or ground state is in some doubt; see the notes after the results.", "values": {"band_gap_eV": 0.12, "gap_type": "indirect", "valence_top_at": "Γ", "conduction_bottom_at": "zone-boundary point k = (0, 1, 0)", "least_direct_gap_eV": 0.52, "least_direct_gap_at": "zone-boundary point k = (0, 1, 0)", "band_gap_with_spin_orbit_eV": null}, "structure": {"cell": {"a": 7.183, "b": 12.445, "c": 8.28, "beta": 106.87}, "sites": [["Rb", "2a", 0, 0, 0], ["Rb", "4g", 0, 0.3304, 0], ["U", "4h", 0, 0.1663, 0.5], ["Ti", "2d", 0, 0.5, 0.5], ["Se", "4i", 0.2487, 0, 0.6967], ["Se", "8j", 0.2234, 0.3416, 0.6952]], "relaxed_in": "r²SCAN+rVV10", "starting_structure": "a calculated one from the Alexandria database"}, "ground_state": {"method": "r²SCAN+rVV10", "program": "dft", "energy_above_hull_meV_per_atom": 26, "band_gap_eV": 0.0, "band_gap_with_spin_orbit_eV": 0.0, "magnetic_order": "ferromagnetic", "kind_of_order_is_decided_in_this_method": false}, "notes_on_the_results": {"notes": ["Both edges belong to the majority spin.", "The remaining notes are on the crystal's structure and ground state.", "The magnetic order is undecided, since the lowest states are too close to rank with confidence."]}, "run_times": {"this_property": ["HSE06 single point with band energies, 2 runs (12 atoms, 48 k-points, spin-polarised): 36 min (bands at 9 k-points) and 42 min (bands at 16 k-points) on 16 vCPUs (Intel Xeon).", "HSE06 single point with band energies (12 atoms, 48 k-points, bands at 9 k-points, spin-polarised): 20 min on 32 vCPUs (Intel Xeon).", "PBEsol+U single point, 2 runs (12 atoms, 8 k-points, spin-polarised): 22 to 74 s each on 4 vCPUs (Intel Xeon).", "PBEsol+U search for the lowest filling of the orbitals (12 atoms, 8 k-points, spin-polarised, light settings): 2.1 min on 4 vCPUs (Intel Xeon).", "Together these used 32 vCPU-hours."]}}